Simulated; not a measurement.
{"formula": "Y2Ag3Sn", "space_group": "Fmmm", "property": "Mössbauer parameters", "of": {"nucleus": "119Sn"}, "method": {"name": "r²SCAN", "program": "dft", "known_error": "In our tests its isomer shifts missed 27 measured ones by 0.12 mm/s on average, and its splittings were typically a quarter off, and too large for tin(II)."}, "notes": ["The parameters are for atoms at rest. Velocities are for the γ ray of 23.87 keV. The splitting has the sign of eQVzz, for the excited level's tabulated quadrupole moment Q of −132 mb (Stone, IAEA, INDC(NDS)-0833, 2021).", "The isomer shift is against CaSnO₃ or SnO₂, from the density at the nucleus by a straight line that is fitted to the measured shifts of 27 sites. How well it ranks similar crystals hasn't been tested.", "Spin–orbit coupling is left out, which can move the gradients at and beside Sn. In our tests it moved some heavy elements' by next to nothing, and Bi's in Bi₂Se₃ by over half."], "structure": {"cell": {"a": 7.058, "b": 9.466, "c": 16.454}, "sites": [["Y", "8f", 0.25, 0.25, 0.25], ["Y", "8g", 0.2407, 0, 0], ["Ag", "8i", 0, 0, 0.1667], ["Ag", "16m", 0, 0.248, 0.0825], ["Sn", "8i", 0, 0, 0.3353]], "relaxed_in": "r²SCAN", "starting_structure": "a calculated one from the Alexandria database"}, "values": {"sites": {"Sn": {"isomer_shift_mm_per_s": 1.78, "quadrupole_splitting_mm_per_s": -0.67, "Vzz_1e21_V_per_m2": 8.07, "asymmetry": 0.22, "Vzz_axis": "along a"}}}, "ground_state": {"method": "r²SCAN", "program": "dft", "energy_above_hull_meV_per_atom": 76, "magnetic_order": "none"}, "notes_on_the_results": {"notes": ["By Löwdin's projections, Sn's valence shell holds 1.44 s and 3.47 p electrons, of which the p orbital along the axis of Vzz holds 1.13 electrons, and the two across it 1.17 each on average. These counts move charge from anions to cations, so they compare only between sites with like neighbours, and to about 0.03 electron. In our tests an imbalance of under 0.2 electron followed the gradient poorly. In a few test crystals an s electron was worth about +3.6 mm/s of shift, and a p electron −0.4."]}, "run_times": {"this_property": ["r²SCAN single point with electric field gradients, 2 runs (12 atoms): 17 s (320 k-points) and 34 s (720 k-points) on 16 vCPUs (Intel Xeon).", "r²SCAN single point (12 atoms, 320 k-points): 18 s on 16 vCPUs (Intel Xeon).", "Together these used 18 vCPU-minutes."]}}